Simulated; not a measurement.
{"formula": "La2Fe2O3S2", "space_group": "I4/mmm", "property": "refractive index and optical absorption", "method": {"name": "r²SCAN by independent particles, moved to HSE06's gap, without excitons, local fields, phonons or spin–orbit coupling", "program": "dft", "known_error": "We have no test on magnets, and in our tests on 54 other crystals with direct gaps over 1.2 eV, it missed the refractive index measured below the gap by 3% on average."}, "notes": ["The onsets share the error of HSE06's gap. In our tests on 44 magnetic insulators of 3d metals, HSE06 missed the measured gap, mostly an edge of absorption, by 0.7 eV on average, and was usually too wide.", "The remaining notes are on the crystal's structure and ground state.", "r²SCAN can choose the wrong magnetic order, or give one to a crystal that really has none.", "r²SCAN puts the magnetic metals Cr, Fe and Co too low in energy beside many of their compounds, so this crystal's energy above the hull may be too high."], "caution": "Some of these results are doubtful; see the notes after them.", "values": {"refractive_index_at_long_wavelengths": 2.28, "electronic_permittivity": 5.22, "refractive_index_at_589_nm": 2.37, "refractive_index_at_589_nm_by_polarisation": {"across c": 2.43, "along c": 2.23}, "birefringence_at_long_wavelengths": 0.162, "birefringence_at_589_nm": 0.205, "abbe_number": 19, "onset_of_direct_absorption_at_1_per_μm_eV": 3.27, "onset_above_band_gap_eV": 0.22, "onset_of_direct_absorption_at_10_per_μm_eV": 3.32, "direct_absorption_at_589_nm_per_μm": 0, "efficiency_of_an_ideal_solar_cell_0.5_μm_thick_by_direct_absorption_percent": 2.0}, "structure": {"cell": {"a": 4.027, "c": 18.016}, "sites": [["La", "4e", 0, 0, 0.1809], ["Fe", "4c", 0, 0.5, 0], ["O", "2a", 0, 0, 0], ["O", "4d", 0, 0.5, 0.25], ["S", "4e", 0, 0, 0.408]], "relaxed_in": "r²SCAN", "starting_structure": "a calculated one from the Open Quantum Materials Database"}, "ground_state": {"method": "r²SCAN", "program": "dft", "energy_above_hull_meV_per_atom": 30, "magnetic_order": "antiferromagnetic"}, "notes_on_the_results": {"notes": ["Every transition is moved up by 2.44 eV, which makes the least direct gap 3.09 eV, as in HSE06. The band gap in HSE06 is 3.05 eV, and without phonons nothing is absorbed between the two.", "The transition across r²SCAN's least direct gap is forbidden or nearly so: its Kane energy 2|p|²/m is under 0.01 eV. No transition at that point up to 3.0 eV higher has a mean Kane energy of 1 eV.", "Some polarisation reaches 1 per μm at 3.27 eV, and at 3.79 eV all of them do, a spread of 0.53 eV. By axis, it is first reached at 3.27 eV across c and 3.79 eV along c. In between, the strongest absorption falls back to 0.08 per μm, at 3.63 eV.", "Up to 10 eV, the mean ε₂, smoothed, has 6 peaks, of which the lowest in energy and the most prominent are 1.1 at 3.4 eV, 1.9 at 4.1 eV, 3.1 at 4.7 eV and 6.7 at 8.5 eV.", "Sunlight (AM1.5G) offers 1.6 mA/cm² above the band gap of 3.05 eV, of which a film 500 nm thick on a mirror, with no reflection at its front, absorbs 0.8. With only the radiative loss of a perfect absorber with that gap, a film's efficiency would be 2.0%. That is as uncertain as the absorption near the edge.", "The shift exceeds the gap that it corrects, so the strength of the absorption near the edge is uncertain. Where that absorption is strong, the index is uncertain too, even at long wavelengths. In a magnet one shift for all transitions is crude, and those within an ion's own shell, which colour many such crystals, are missing. r²SCAN misplaces the f levels of La, so the transitions from or to them are unreliable.", "The remaining notes are on the crystal's structure and ground state.", "Without a U, the gap in r²SCAN of a compound with moments on an open d shell can be several times too narrow."]}, "run_times": {"this_property": ["HSE06 single point with band energies (36 atoms, 12 k-points, bands at 1 k-point, spin-polarised): 47 s on 32 vCPUs (AMD EPYC).", "r²SCAN single point with independent-particle optics, 2 runs (36 atoms, 75 k-points, spin-polarised): 64 s (1 k-point for the optics, 184 empty bands) and 59 min (255 empty bands) on 16 vCPUs (AMD EPYC).", "Together these used 16 vCPU-hours."]}}